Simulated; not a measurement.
{"formula": "Fr2O", "space_group": "R-3m", "property": "electric field gradients and quadrupole couplings", "method": {"name": "r²SCAN+rVV10", "program": "dft", "known_error": "In our tests on 74 crystals, 83 quadrupole couplings of various elements lay typically 10% from the measured ones, and within 25% four times in five, though small ones can be far off."}, "notes": ["The gradients are for atoms at rest. Vzz is the tensor's principal value of largest size. A coupling is the size of eQVzz/h, for the isotope's tabulated quadrupole moment Q (Stone, IAEA, INDC(NDS)-0833, 2021).", "We haven't compared a gradient at Fr with measurement, so the known error doesn't cover it.", "The values leave out spin–orbit coupling.", "The remaining notes are on the crystal's structure and ground state.", "Nearly all the compounds of Fr from which the hull is built are copies of like elements' compounds, so a missing competing phase is likelier than usual."], "caution": "The crystal's structure or ground state is in some doubt; see the notes after the results.", "values": {"sites": {"Fr": {"Vzz_1e21_V_per_m2": 10.7, "asymmetry": 0.0}, "O": {"Vzz_1e21_V_per_m2": -0.44, "asymmetry": 0.0, "Vzz_axis": "along c", "isotope": "17O", "quadrupole_coupling_size_MHz": 0.271, "highest_NQR_line_MHz": 0.081}}}, "structure": {"cell": {"a": 4.163, "c": 20.731}, "sites": [["Fr", "6c", 0, 0, 0.2561], ["O", "3a", 0, 0, 0]], "relaxed_in": "r²SCAN+rVV10", "starting_structure": "a guess, made by putting other elements into another crystal's structure, with its cell estimated from like compounds, by learned potentials and a fit to DFT's volumes"}, "ground_state": {"method": "r²SCAN+rVV10", "program": "dft", "energy_above_hull_meV_per_atom": 0, "magnetic_order": "none"}, "notes_on_the_results": {"notes": ["By Löwdin's projections, O's p orbital along the axis of Vzz holds 1.81 electrons, and the two across it 1.79 each on average. These counts move charge from anions to cations, so they compare only between sites with like neighbours, and to about 0.03 electron. In our tests an imbalance of under 0.2 electron followed the gradient poorly.", "The remaining notes are on the crystal's structure and ground state.", "At its size, the gap in r²SCAN+rVV10 is typically 20 to 40% too narrow, by our tests, and can be under half the real one."]}, "run_times": {"this_property": ["r²SCAN+rVV10 single point with electric field gradients (3 atoms, 392 k-points): 13 s on 4 vCPUs (Intel Xeon).", "r²SCAN+rVV10 single point (3 atoms, 392 k-points): 10 s on 4 vCPUs (Intel Xeon).", "Together these used 92 vCPU-seconds."]}}